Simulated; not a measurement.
{"formula": "CsOH", "space_group": "Pnma", "property": "point defect", "of": {"defect": "F on O's site"}, "method": {"name": "r²SCAN supercell at one k-point, searched from several starting structures in PBEsol, corrected for its size, and set against HSE06's band edges", "program": "VASP 6.6.1, with our DFT code for the band edges and the permittivity, and pydefect 0.10.1 for the correction"}, "notes": ["Charges from +1 to −1 were calculated, in a supercell of 60 atoms whose images lie 9.8 Å apart. There, at one mean-value k-point, away from Γ, VASP relaxed twelve defect structures with PBEsol, and then, with r²SCAN, the best at each charge that the defect held. A relaxation stops, often at its first step in the second functional, once it is predicted to gain under 4 meV more in the first or 8 meV in the second, and that gain is counted. One that runs out of steps may have up to 50 meV left. The size correction (after Kumagai and Oba) uses a static permittivity of 10.5 to 12.3 by axis.", "The remaining notes are on the crystal's structure and ground state.", "The gap in r²SCAN is typically 20 to 30% too narrow, by our tests."], "caution": "Some of these results are doubtful; see the notes after them.", "structure": {"cell": {"a": 4.502, "b": 4.332, "c": 11.414}, "sites": [["Cs", "4c", 0.2466, 0.25, 0.1117], ["O", "4c", 0.222, 0.25, 0.844], ["H", "4c", 0.377, 0.25, 0.7849]], "relaxed_in": "r²SCAN", "starting_structure": "a calculated one from the Materials Cloud three-dimensional crystals database, as copied in the data set Massive Atomic Diversity"}, "values": {"host_band_gap_eV": 5.43, "stable_charges": [1, -1], "further_charges_may_be_stable": true, "transition_levels": [{"charges": "+1/-1", "above_valence_band_eV": 4.09, "below_conduction_band_eV": 1.33}], "formation_energy_with_fermi_level_at_valence_band_top_eV": {"+1": -2.5, "-1": 5.69}, "formation_energy_with_fermi_level_in_mid_gap_eV": 0.22, "growth_for_these_energies": {"favours_the_defect": "most", "chemical_potentials_from_elements_at_0_K_eV": {"F": -5.71, "O": -3.5}, "in_equilibrium_with": ["H₂ gas at 1000 K and 1 bar", "solid CsF from the Materials Project"]}}, "ground_state": {"method": "r²SCAN", "program": "our DFT code", "energy_above_hull_meV_per_atom": 0, "magnetic_order": "none"}, "notes_on_the_results": {"notes": ["Aligned by the mean electrostatic potential, HSE06's valence-band top lies 0.82 eV below r²SCAN's, and its conduction-band bottom 0.08 eV above r²SCAN's, whose gap is 4.52 eV with the supercell's settings. Unless it is said below, a deep level stays put while those edges move, so its depth changes by that edge's shift.", "The level (+1/−1) is where those two charges cross, but the charge 0 may be stable between them, since the search for a trapped electron found only one that has at most a quarter of its orbital on any one atom, and whose depth this method can't give. Such a carrier can still be a small polaron that one atom shares with its neighbours. By r²SCAN or r²SCAN+rVV10, with the self-interaction taken out, most that we examined had over two thirds of their orbital on seven atoms. The charge of −1 may not be stable at all, since the state at a charge of 0 may lie lower.", "At a charge of +1, it has 2 H at 1.89 to 2.09 Å, where O had 2 H at 0.97 to 2.14 Å, and lies 0.3 Å off the site, and one H atom has moved 1.2 Å away from the defect's site. At a charge of −1, it has 4 Cs at 2.58 to 2.67 Å and 2 H at 2.83 to 3.08 Å, where O had 1 H at 0.97 Å, and lies 2.9 Å off the site, and one H atom has moved 0.8 Å towards the defect's site.", "These further numbers aren't settled. A state at a charge of 0 isn't counted, since a carrier might trap itself more deeply. If it is counted, then by r²SCAN's own states, at +1, 0 and −1, the metastable (+1/0) lies 0.12 eV below the conduction-band bottom. At a charge of 0 the search for a trapped electron found one that is bound by 0.73 eV, but only 19% of it lies on its leading atom. The distortion that traps the electron costs 1.19 eV, so that its light would peak at 3.51 eV.", "F₂, H₂ and O₂ are taken as no richer than at 1000 K and 1 bar, and all else is at 0 K. With the Fermi level less than 2.50 eV above the valence-band top its energy is below zero, so it would form until it had pushed the Fermi level back.", "At a charge of −1 it has moved so far that it is really an interstitial beside a vacancy. Only the nearest neighbours are listed, so longer bonds may be left out. HSE06 often makes so wide a gap too narrow, by a few tenths of an eV or, in the widest, by over 2 eV, so levels may lie further from one edge or both than is given, and one just inside the true gap may be missed. The edges' error also passes into the formation energies of charged states, and of those with a shallow or localised carrier."], "on_the_method": {"known_error": "Twenty donors' levels were 0.15 eV from measured ones on average, but the seven deeper than 0.1 eV were 0.4 off and the worst 1.4; formation energies were 0.5 eV off for Schottky and Frenkel pairs, nearly all in halides, and a like calculation of neutral oxygen vacancies was 0.8 eV off."}}, "run_times": {"this_property": ["Our DFT code, r²SCAN single point (12 atoms, 48 k-points): 8 s on 4 vCPUs (Intel Xeon).", "Our DFT code, HSE06 single point with band energies (12 atoms, 24 k-points, bands at 1 k-point): 27 s on 16 vCPUs (AMD EPYC).", "Our DFT code, r²SCAN single point with band energies (12 atoms, 96 k-points, bands at 4 k-points): 14 s on 4 vCPUs (Intel Xeon).", "Our DFT code, r²SCAN DFPT Γ-point phonons, permittivity and Born charges with their ground state (12 atoms, 48 k-points, further k-points of its own for the field's response): 19 s on 16 vCPUs (AMD EPYC).", "pydefect, finite-size charge corrections, 15 runs: 2 to 3 s each on 4 vCPUs, summing to 34 s.", "Its runs, timed or not, include those on the perfect crystal, and any on an element, but not those behind its hull of competing phases."]}}